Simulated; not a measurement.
{"formula": "Tl2CdUBr8", "space_group": "P2/m", "property": "band gap", "method": {"name": "HSE06, without phonons or spin–orbit coupling", "program": "dft", "known_error": "We have no test on such magnets, and in our tests on four magnetic dioxides of actinides HSE06 missed the measured gap by 0.3 eV on average."}, "notes": ["The least direct gap is taken within one spin.", "Spin–orbit coupling, which is left out, may narrow this gap.", "In our tests on 202 insulators with thallium, it took 0.15 eV off the gap in the median, and up to 1.0.", "HSE06's band edges were sought on its k-mesh, at points where the ground state's bands lie at or near their edges, and where its own levels pointed to a narrower gap. So a place that symmetry doesn't fix is usually taken from those bands, and is only rough.", "Coordinates of k are in the reciprocal axes of the conventional cell.", "The remaining notes are on the crystal's structure and ground state.", "The ground state's moments on uranium are the spins alone, without the orbital moments that spin–orbit coupling brings. The real moments on uranium, and their order, may be quite different, or they may vanish.", "r²SCAN+U can choose the wrong magnetic order, or give one to a crystal that really has none."], "caution": "The crystal's structure or ground state is in some doubt; see the notes after the results.", "structure": {"cell": {"a": 7.047, "b": 8.747, "c": 7.299, "beta": 93.06}, "sites": [["Tl", "2i", 0, 0.2352, 0], ["Cd", "1g", 0.5, 0, 0.5], ["U", "1h", 0.5, 0.5, 0.5], ["Br", "2m", 0.3063, 0, 0.1927], ["Br", "2n", 0.2883, 0.5, 0.169], ["Br", "4o", 0.266, 0.2666, 0.6283]], "relaxed_in": "r²SCAN+U (U = 1 eV on uranium)", "starting_structure": "a calculated one from the Alexandria database"}, "values": {"band_gap_eV": 2.73, "gap_type": "indirect", "valence_top_at": "zone-boundary point k = (0.5, 0.5, 0)", "conduction_bottom_at": "near k = (0.45, 0, 0.32)", "least_direct_gap_eV": 2.8, "least_direct_gap_at": "zone-boundary point k = (0.5, 0.5, 0)", "band_gap_with_spin_orbit_eV": null, "sizes_of_the_largest_moments_within_atomic_spheres_μB": {"U": 1.94}}, "ground_state": {"method": "r²SCAN+U", "program": "dft", "energy_above_hull_meV_per_atom": 70, "band_gap_eV": 1.59, "band_gap_with_spin_orbit_eV": 1.54, "magnetic_order": "ferromagnetic", "kind_of_order_is_decided_in_this_method": false}, "notes_on_the_results": {"notes": ["Both edges belong to the majority spin.", "HSE06 with spin–orbit coupling isn't set up here for magnets. The change that the coupling makes in r²SCAN+U would leave a gap of 2.67 eV, but what it does to this partly filled shell there needn't hold in HSE06.", "The remaining notes are on the crystal's structure and ground state.", "The magnetic order is undecided, since the lowest states are too close to rank with confidence. The spins lie 7.0 Å or more apart and hardly couple, so they would be paramagnetic at all but the lowest temperatures.", "The gap depends on the order: in r²SCAN+U and on the same k-points, another state, with opposed spins and no net moment, has a gap that is 0.06 eV wider."]}, "run_times": {"this_property": ["HSE06 single point with band energies, 2 runs (12 atoms, 20 k-points, bands at 9 k-points, spin-polarised): 13 to 16 min each on 16 vCPUs (Intel Xeon).", "PBEsol+U single point, 2 runs (12 atoms, 8 k-points, spin-polarised): 21 s to 3.4 min each on 4 vCPUs (Intel Xeon).", "PBEsol+U search for the lowest filling of the orbitals (12 atoms, 8 k-points, spin-polarised, light settings): 4.5 min on 4 vCPUs (Intel Xeon).", "Together these used 8.4 vCPU-hours."]}}